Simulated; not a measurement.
{"formula": "Sr2RhAg", "space_group": "P4/mmm", "property": "orbital make-up of the electronic states", "method": {"name": "r²SCAN, with Löwdin's projections of the states", "program": "our DFT code", "known_error": "In our tests on 61 crystals, our DFT code and VASP agreed within 0.05 eV on a centre and 1 point on a share nine times in ten, but another choice of orbitals often changes a share by 10 to 60% of itself, and typically moves a centre by 0.1 eV, or by 0.3 for an early metal's d and 0.7 for a metal's p."}, "notes": ["Our DFT code projects the states on free atoms' orbitals, made orthogonal by Löwdin's method, and our own script averages over energy, so counts and shares are approximate.", "A shell's centre is the mean energy of the middle 80% of its filled states, over all its element's atoms, and its marks are the means around their 10% and 90% points. Its count includes its share of the bonds, so a formally empty shell has one too.", "Energies are from the Fermi level, and states are counted down to −12 eV. A shell may have gaps between its marks, so its centre is a mean and needn't be a level. Weight in a distant band can pull a mark far out, and the centre too.", "Densities of states are of both spins, and are converged to about 5%, except beside narrow peaks and in dips. Those at the Fermi level are averaged over about 0.1 eV, so beside a steep edge they take in its tail.", "The rest of the states lies in shells that aren't named, such as most elements' outer s, or in no orbital, as between the atoms. Most metals' empty p shells aren't projected on, so their neighbours' counts and shares take in part of that weight.", "The empty d shell of Sr is projected on for the shares, and not for the counts.", "The d shell of Sr is wide enough to take in part of the neighbours' states, so its weight at the Fermi level can be too high."], "structure": {"cell": {"a": 3.654, "c": 7.85}, "sites": [["Sr", "2g", 0, 0, 0.2243], ["Rh", "1c", 0.5, 0.5, 0], ["Ag", "1d", 0.5, 0.5, 0.5]], "relaxed_in": "r²SCAN", "starting_structure": "a calculated one from the Alexandria database"}, "values": {"filled_shells": {"Rh 4d": {"electrons_per_atom": 9.0, "centre_eV": -1.5, "lower_mark_eV": -2.1, "upper_mark_eV": -1.0}, "Ag 4d": {"electrons_per_atom": 9.9, "centre_eV": -4.98, "lower_mark_eV": -5.2, "upper_mark_eV": -4.8}}, "states_at_the_fermi_level_per_eV_per_atom": 0.29, "mean_states_per_eV_per_atom_in_ranges_from_the_fermi_level": {"−1.5 to 0 eV": 1.05, "−0.3 to 0 eV": 0.24, "0 to 0.3 eV": 0.41, "0 to 1.5 eV": 0.59}, "shares_at_the_fermi_level_percent": {"Sr 4d": 47, "Rh 4d": 24, "Ag 4d": 1, "the rest": 28}, "states_at_the_fermi_level_per_eV_per_atom_of_its_element": {"Sr 4d": 0.27, "Rh 4d": 0.28, "Ag 4d": 0.009}}, "ground_state": {"method": "r²SCAN", "program": "our DFT code", "energy_above_hull_meV_per_atom": 83, "magnetic_order": "none"}, "notes_on_the_results": {"notes": ["Within 1.5 eV of the Fermi level the density of states, per eV and atom and averaged over about 0.1 eV, is highest (2.81) at −1.30 eV. It stays above half of that from −1.93 to −1.07 eV, which reaches beyond those 1.5 eV. Within 1.5 eV of the Fermi level it is lowest (0.23) at −0.15 eV."]}, "run_times": {"this_property": ["Our DFT code, r²SCAN single point with density of states, 2 runs (4 atoms, 500 k-points, 2,916-point k-mesh for the density of states): 42 to 43 s each on 4 vCPUs (Intel Xeon).", "Of these, the runs added for the analysis of the shells (methods run: r²SCAN) used 2.9 vCPU-minutes.", "Of these, the runs added for the analysis of the Fermi level (methods run: r²SCAN) used 2.8 vCPU-minutes.", "A calculation may also rest on runs that weren't added for it."]}}